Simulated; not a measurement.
{"formula": "Mg2FeO3", "space_group": "P-1", "property": "band gap", "method": {"name": "HSE06, without phonons or spin–orbit coupling", "program": "dft", "known_error": "In our tests on 44 magnetic insulators of 3d metals, HSE06 missed the measured gap, mostly an edge of absorption, by 0.7 eV on average, and was usually too wide."}, "notes": ["Whether the gap is direct is judged in the zone of the magnetic cell, which is twice as large as the crystal's primitive cell and folds its bands.", "Excitations within a partly filled d shell can absorb light far below this gap.", "The remaining notes are on the crystal's structure and ground state.", "The crystal's structure is within 0.1 Å of space group C2/m.", "r²SCAN+U can choose the wrong magnetic order, or give one to a crystal that really has none.", "With a U, an order of the d orbitals can distort a crystal far more than it really does."], "caution": "The crystal's structure or ground state is in some doubt; see the notes after the results.", "structure": {"cell": {"a": 2.999, "b": 4.249, "c": 5.18, "alpha": 113.65, "beta": 105.72, "gamma": 90.46}, "sites": [["Mg", "2i", 0.3363, 0.3319, 0.667], ["Fe", "1a", 0, 0, 0], ["O", "1c", 0, 0.5, 0], ["O", "2i", 0.3177, 0.8247, 0.6531]], "relaxed_in": "r²SCAN+U (U = 2.5 eV on Fe)", "starting_structure": "a calculated one from the Open Quantum Materials Database"}, "values": {"band_gap_eV": 3.18, "gap_type": "indirect", "least_direct_gap_eV": 3.45, "sizes_of_the_largest_moments_within_atomic_spheres_μB": {"Fe": 3.46}}, "ground_state": {"method": "r²SCAN+U", "program": "dft", "energy_above_hull_meV_per_atom": 16, "band_gap_eV": 2.78, "magnetic_order": "antiferromagnetic"}, "notes_on_the_results": {"notes": ["The remaining notes are on the crystal's structure and ground state.", "The crystal's relaxation began in space group Immm with 6 atoms in the primitive cell, and didn't keep that symmetry.", "The lowest calculated mixture of competing phases rests on the fitted energy of Fe, with which that metal's compounds are usually off by 0.1 eV for each of its atoms, and seldom by over 0.3. Alloys and other metal-rich compounds of Fe are left out in r²SCAN+U, and one of them might lower the mixture."]}, "run_times": {"this_property": ["HSE06 single point with band energies, 2 runs (12 atoms, 64 k-points, bands at 1 k-point, spin-polarised): 18 to 25 s each on 16 vCPUs (AMD EPYC).", "PBEsol+U single point, 2 runs (12 atoms, 30 k-points, spin-polarised): 6 to 8 s each on 4 vCPUs (AMD EPYC).", "PBEsol+U search for the lowest filling of the orbitals (12 atoms, 30 k-points, spin-polarised, light settings): 7 s on 4 vCPUs (AMD EPYC).", "Together these used 13 vCPU-minutes."]}}